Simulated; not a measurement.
{"formula": "Sr2AgGa", "space_group": "P4/mmm", "property": "plasma frequency and Fermi velocity", "method": {"name": "r²SCAN", "program": "The DFT code and BoltzTraP2 26.3.1", "known_error": "In our tests on 28 metals, its plasma frequencies missed the measured ones by 13% in the median and were mostly too high, most of all in the magnets Fe and FeSn, at 1.7 and 2.6 times the measured."}, "notes": ["BoltzTraP2 interpolated the bands from 405 irreducible k-points. The sums over the Fermi surface are at 300 K, without spin–orbit coupling. The plasma frequency is Drude's, unscreened. All electrons are taken to have one mean free path λ, which isn't calculated. Correlations that make electrons heavier are left out."], "values": {"plasma_frequency_eV": 4.35, "rms_fermi_velocity_1e5_m_per_s": 5.52, "resistivity_times_mean_free_path_1e-16_ohm_m2": 15.6, "lowest_plasma_frequency_eV": 4.11, "highest_plasma_frequency_eV": 4.47, "resistivity_times_mean_free_path_along_best_axis_1e-16_ohm_m2": 14.8, "resistivity_times_mean_free_path_along_worst_axis_1e-16_ohm_m2": 16.0}, "structure": {"cell": {"a": 3.86, "c": 7.912}, "sites": [["Sr", "2g", 0, 0, 0.2547], ["Ag", "1c", 0.5, 0.5, 0], ["Ga", "1d", 0.5, 0.5, 0.5]], "relaxed_in": "r²SCAN", "starting_structure": "a calculated one from the Alexandria database"}, "ground_state": {"method": "r²SCAN", "program": "dft", "energy_above_hull_meV_per_atom": 92, "magnetic_order": "none"}, "notes_on_the_results": {"notes": ["The plasma frequency is 4.47 eV in the ab plane and 4.11 along c, with a root mean square of 4.35. On their own k-mesh, these sums have 0.70 states per eV and atom at the Fermi level.", "The resistivity times λ is 16.0 × 10⁻¹⁶ Ω m² in the ab plane and 14.8 along c, with a harmonic mean of 15.6."]}, "run_times": {"this_property": ["r²SCAN single point with band energies, 5 runs (4 atoms, 384 k-points): from 11 s (bands at 175 k-points) to 24 s (bands at 320 k-points) on 4 vCPUs (Intel Xeon), summing to 83 s.", "BoltzTraP2, band interpolation and Boltzmann transport, 3 runs (4 atoms, 5 bands): from 8 s (72 irreducible k-points) to 10 s (175 irreducible k-points) on 4 vCPUs (AMD EPYC), summing to 27 s.", "Together these used 7.3 vCPU-minutes."]}}